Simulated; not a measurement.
{"formula": "TiCuGeSi", "space_group": "P4/nmm", "property": "optical response and colour of a metal", "method": {"name": "r²SCAN", "program": "dft", "known_error": "In our tests on 21 metals, its reflectance near 633 nm missed the measured one by 4 percentage points in the median, but by 19 to 28 in copper, TiN and AuAl₂, and in an earlier test by 38 in VN."}, "notes": ["The spectrum is that of independent particles, without local fields or spin–orbit coupling. The free electrons' damping isn't calculated, but taken as 0.1 eV. The transitions between bands are smeared by 0.1 eV, and their lifetimes, which would smooth peaks and dips, are left out.", "A reflectance is a flat surface's at normal incidence, and the colour is that of its mirror reflection in daylight. They and ε are means over polarisations. The film is free-standing and has that mean ε, and the sunlight is AM1.5G. The sphere is far smaller than the wavelength, and a value for a range is a mean over photon energy.", "r²SCAN puts the filled d bands of Cu too high, so any transitions from them begin too low, in a true metal by some tenths of an eV.", "The lowest plasmon is taken as the first energy at which ε₁ rises through zero with an ε₂ under 2, or under 5 if that zero is sharp. The strongest peak of energy loss can lie far higher. Over 8 eV ε₁ often grazes zero, so the plasmon can be many eV wide, and another zero could have counted. Its energy hasn't been tested against measurement."], "structure": {"origin_choice": 2, "cell": {"a": 3.606, "c": 8.729}, "sites": [["Ti", "2c", 0.25, 0.25, 0.2738], ["Cu", "2a", 0.75, 0.25, 0], ["Ge", "2c", 0.25, 0.25, 0.808], ["Si", "2b", 0.75, 0.25, 0.5]], "relaxed_in": "r²SCAN", "starting_structure": "a calculated one from the Open Quantum Materials Database"}, "values": {"unscreened_plasma_energy_of_free_electrons_eV": 3.94, "least_unscreened_plasma_energy_over_polarisations_eV": 3.33, "polarisation_of_plasmon_and_onset": "across c", "lowest_plasmon_eV": 18.45, "interband_onset_eV": null, "reflectance_percent": {"450 nm": 48, "550 nm": 53, "633 nm": 55, "650 nm": 56}, "permittivity_at_633_nm": {"ε1": 1.8, "ε2": 23}, "interband_ε2": {"0.5 eV": 43, "0.75 eV": 24, "1 eV": 25, "1.25 eV": 26, "1.5 eV": 33, "2 eV": 23, "3 eV": 16, "5 eV": 13}, "colour_CIELAB": {"L*": 78, "a*": -1, "b*": 4, "C*": 5}, "sunlight_absorbed_by_an_opaque_piece_percent": 44, "daylight_through_a_10_nm_film_percent": 21, "width_of_hyperbolic_range_eV": 0.0, "absorption_of_a_small_sphere_in_water_um2_per_um3": {"400 to 700 nm": 12, "700 to 1350 nm": 4.1}, "mean_interband_ε2_from_800_to_2500_nm": 28}, "ground_state": {"method": "r²SCAN", "program": "dft", "energy_above_hull_meV_per_atom": 41, "magnetic_order": "none"}, "notes_on_the_results": {"notes": ["The free electrons' plasma energy is 3.94 eV (4.2 across c and 3.3 along c). The plasmon is given for light polarised across c, where the crystal conducts best. That polarisation's ε₁ first rises through zero at 0.85 eV, but with an ε₂ of 25 that is too damped to count as a plasmon. The lowest zero that is sharp, or has little loss, is the plasmon at 18.45 eV.", "Up to 8 eV, the mean ε₂ of the transitions between bands has a local peak of 33 at 1.5 eV. For light polarised across c, the ε₂ of the transitions between bands is already over 1 at 0.3 eV, the lowest energy that is looked at, so no onset is given. A clear window, in which it stays under 1 just above the plasmon, is looked for only where the plasmon lies under 5 eV.", "The absorption of a small sphere of it in water has no strong, clear peak between 0.5 and 5 eV, but rises to 40 μm² per μm³ by 5 eV. The sphere's plasmon needs ε₁ near −3.5 and a small ε₂.", "From 3.71 eV to 4.24 eV, ε₁ is negative for one polarisation and positive for another, and that is the widest of several such stretches. But to count as hyperbolic it has to be larger in size than ε₂ in both, and no such range is 0.05 eV wide. Within that stretch it comes nearest at 4.04 eV, where ε is 1.1 + 15i across c and −1.7 + 16i along c."]}, "run_times": {"this_property": ["r²SCAN single point with independent-particle optics (8 atoms, 576 k-points, 96 bands, k·p interpolation between the k-points): 58 s on 4 vCPUs (AMD EPYC)."]}}